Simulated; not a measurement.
{"material": "amorphous Hf₂Pr₂O₇ on GaN", "family": "amorphous insulators on GaN and silicon carbide", "design": {"channel": "GaN", "host": "Pr", "guest": "Hf", "share": 0.5, "nitrogen": 0}, "what": "one periodic stack of amorphous Hf₂Pr₂O₇ and GaN(0001), with two interfaces", "formula": "Ga120Hf18Pr18H18N120O72", "method": "Quenched from the melt with the learned potential PET-MAD, and partly relaxed in r²SCAN (our DFT code) with the channel's inner planes held. The barriers use this stack's line-up, HSE06 edges for the channel, and dielectric-dependent PBE0 edges for the vibrating glass. The channel is two mirrored halves, whose backs are capped with hydrogen and face each other across a gap.", "check_against_measurements": {"summary": "Barriers for holes were compared with 18 photoemission values from three groups, mostly of simple oxides on GaN. A change of insulator within one group's values was 0.63 eV off, against 1.03 eV for predicting no change, but among the metal oxides alone it was hardly better than predicting no change. Barriers for electrons failed the same check (1.6 eV off, no better than no change), and oxynitrides, the interface's own dipole and the other properties are unchecked.", "properties": {"barrier for holes": {"bar": "missed, with an error in a change of 0.63 eV, where 0.5 was allowed and predicting no change gives 1.03", "least_change_taken_as_resolved": "0.65 eV"}}, "failed": {"barrier for electrons": "an error in a change of 1.63 eV, against a bar of 0.50 and 1.60 for predicting no change"}}, "known_limit": "Against 12 measured cases on GaN and SiC, ten of this method's conduction edges were within about 0.8 eV, as often high as low. MgO's was about 3 eV too low, and that of an oxide of Al and Ti 1.5 eV too high. So a change in the barrier for electrons between insulators was no better than predicting none. Where our DFT code holds a lanthanide's 4f shell in the core, it uses pslibrary's PAW files with an added f projector. That projector was set by agreement with VASP, so a repeat in VASP isn't wholly independent.", "caveats": ["The learned potential treated Pr as La. DFT has Pr with its 4f shell in the core, so the edges leave out any 4f levels.", "By our own rule, a cell is partly crystallised if its cations' strongest Bragg peak is over half a perfect crystal's. Glassy ones have 0.15 to 0.4 of it, and some lie between.", "The hybrid's gaps of these glasses can miss those of real films by about 2 eV either way. Silica's is 9.9 eV against a measured 8.9 (Afanas'ev and Stesmans, 2000), and MgO's barriers on GaN are 2.3 eV for holes and 0.1 for electrons, against a measured 1.2 and 2.8 (Supardan and colleagues, 2019)."], "against_photoemission": "This very pair wasn't compared. In the check's HfO₂ on GaN, the barrier for holes is 0.31 eV above the median of 2 series of measurements (whose values span 1.3 eV). This design may miss by another amount.", "quench_ps": 13.8, "partly_crystallised": false, "strongest_bragg_peak_of_the_cations": 0.218, "barriers_ev": {"electrons": 2.134, "holes": 0.184}, "r2scan_gap_at_one_k_point_ev": 2.147, "largest_force_left_ev_angstrom": 0.08, "structure_from_learned_potential": {"lattice_angstrom": [[9.567, 5.524, 0.0], [-9.567, 5.524, 0.0], [0.0, 0.0, 45.882]], "sites_fractional": [["Ga", 0.9983, 0.4978, 0.6103], ["Ga", 0.1699, 0.8284, 0.6116], ["Ga", 0.9997, 0.0018, 0.6023], ["Ga", 0.1627, 0.3337, 0.6123], ["Ga", 0.3322, 0.6646, 0.6104], ["Ga", 0.3232, 0.1531, 0.6104], ["Ga", 0.4981, 0.4973, 0.612], ["Ga", 0.6626, 0.8268, 0.6118], ["Ga", 0.5022, 0.9979, 0.6111], ["Ga", 0.6632, 0.3278, 0.6108], ["Ga", 0.8281, 0.661, 0.611], ["Ga", 0.8341, 0.168, 0.6149], ["N", 0.1648, 0.6624, 0.5963], ["N", 0.3341, 0.9936, 0.597], ["N", 0.1652, 0.1692, 0.5957], ["N", 0.3317, 0.497, 0.5979], ["N", 0.5004, 0.8311, 0.597], ["N", 0.4933, 0.3258, 0.5986], ["N", 0.6645, 0.6631, 0.597], ["N", 0.8292, 0.9983, 0.5987], ["N", 0.6687, 0.1641, 0.5976], ["N", 0.83, 0.4971, 0.5971], ["N", 0.9992, 0.8317, 0.5984], ["N", 0.9964, 0.3297, 0.5976], ["Ga", 0.1666, 0.6658, 0.5544], ["Ga", 0.3339, 0.999, 0.5547], ["Ga", 0.1688, 0.1697, 0.5534], ["Ga", 0.3333, 0.4997, 0.5552], ["Ga", 0.4997, 0.8331, 0.5548], ["Ga", 0.4996, 0.3328, 0.5553], ["Ga", 0.666, 0.666, 0.5548], ["Ga", 0.83, 0.0003, 0.5545], ["Ga", 0.6673, 0.1664, 0.5552], ["Ga", 0.833, 0.4992, 0.5547], ["Ga", 0.0001, 0.8308, 0.5542], ["Ga", 0.9993, 0.3324, 0.5552], ["N", 0.0, 0.5, 0.541], ["N", 0.1667, 0.8333, 0.541], ["N", 0.0, 0.0, 0.541], ["N", 0.1667, 0.3333, 0.541], ["N", 0.3333, 0.6667, 0.541], ["N", 0.3333, 0.1667, 0.541], ["N", 0.5, 0.5, 0.541], ["N", 0.6667, 0.8333, 0.541], ["N", 0.5, 0.0, 0.541], ["N", 0.6667, 0.3333, 0.541], ["N", 0.8333, 0.6667, 0.541], ["N", 0.8333, 0.1667, 0.541], ["Ga", 0.0, 0.5, 0.4983], ["Ga", 0.1667, 0.8333, 0.4983], ["Ga", 0.0, 0.0, 0.4983], ["Ga", 0.1667, 0.3333, 0.4983], ["Ga", 0.3333, 0.6667, 0.4983], ["Ga", 0.3333, 0.1667, 0.4983], ["Ga", 0.5, 0.5, 0.4983], ["Ga", 0.6667, 0.8333, 0.4983], ["Ga", 0.5, 0.0, 0.4983], ["Ga", 0.6667, 0.3333, 0.4983], ["Ga", 0.8333, 0.6667, 0.4983], ["Ga", 0.8333, 0.1667, 0.4983], ["N", 0.1667, 0.6667, 0.4843], ["N", 0.3333, 1.0, 0.4843], ["N", 0.1667, 0.1667, 0.4843], ["N", 0.3333, 0.5, 0.4843], ["N", 0.5, 0.8333, 0.4843], ["N", 0.5, 0.3333, 0.4843], ["N", 0.6667, 0.6667, 0.4843], ["N", 0.8333, 1.0, 0.4843], ["N", 0.6667, 0.1667, 0.4843], ["N", 0.8333, 0.5, 0.4843], ["N", 0.0, 0.8333, 0.4843], ["N", 1.0, 0.3333, 0.4843], ["Ga", 0.1667, 0.6667, 0.4417], ["Ga", 0.3333, 1.0, 0.4417], ["Ga", 0.1667, 0.1667, 0.4417], ["Ga", 0.3333, 0.5, 0.4417], ["Ga", 0.5, 0.8333, 0.4417], ["Ga", 0.5, 0.3333, 0.4417], ["Ga", 0.6667, 0.6667, 0.4417], ["Ga", 0.8333, 1.0, 0.4417], ["Ga", 0.6667, 0.1667, 0.4417], ["Ga", 0.8333, 0.5, 0.4417], ["Ga", 0.0, 0.8333, 0.4417], ["Ga", 1.0, 0.3333, 0.4417], ["N", 0.0, 0.5, 0.4277], ["N", 0.1667, 0.8333, 0.4277], ["N", 0.0, 0.0, 0.4277], ["N", 0.1667, 0.3333, 0.4277], ["N", 0.3333, 0.6667, 0.4277], ["N", 0.3333, 0.1667, 0.4277], ["N", 0.5, 0.5, 0.4277], ["N", 0.6667, 0.8333, 0.4277], ["N", 0.5, 0.0, 0.4277], ["N", 0.6667, 0.3333, 0.4277], ["N", 0.8333, 0.6667, 0.4277], ["N", 0.8333, 0.1667, 0.4277], ["Ga", 0.0, 0.5, 0.3851], ["Ga", 0.1667, 0.8333, 0.3851], ["Ga", 0.0, 0.0, 0.3851], ["Ga", 0.1667, 0.3333, 0.3851], ["Ga", 0.3333, 0.6667, 0.3851], ["Ga", 0.3333, 0.1667, 0.3851], ["Ga", 0.5, 0.5, 0.3851], ["Ga", 0.6667, 0.8333, 0.3851], ["Ga", 0.5, 0.0, 0.3851], ["Ga", 0.6667, 0.3333, 0.3851], ["Ga", 0.8333, 0.6667, 0.3851], ["Ga", 0.8333, 0.1667, 0.3851], ["N", 0.1667, 0.6667, 0.3711], ["N", 0.3333, 1.0, 0.3711], ["N", 0.1667, 0.1667, 0.3711], ["N", 0.3333, 0.5, 0.3711], ["N", 0.5, 0.8333, 0.3711], ["N", 0.5, 0.3333, 0.3711], ["N", 0.6667, 0.6667, 0.3711], ["N", 0.8333, 1.0, 0.3711], ["N", 0.6667, 0.1667, 0.3711], ["N", 0.8333, 0.5, 0.3711], ["N", 0.0, 0.8333, 0.3711], ["N", 1.0, 0.3333, 0.3711], ["H", 0.3333, 1.0, 0.3489], ["H", 0.1667, 0.1667, 0.3489], ["H", 0.3333, 0.5, 0.3489], ["H", 0.5, 0.8333, 0.3489], ["H", 0.6667, 0.6667, 0.3489], ["H", 0.6667, 0.1667, 0.3489], ["H", 0.8333, 0.5, 0.3489], ["H", 0.0, 0.8333, 0.3489], ["H", 1.0, 0.3333, 0.3489], ["Ga", 0.0023, 0.503, 0.9997], ["Ga", 0.1705, 0.8368, 0.9996], ["Ga", 0.0078, 0.0019, 0.9998], ["Ga", 0.1729, 0.3385, 0.9993], ["Ga", 0.3348, 0.6664, 0.9995], ["Ga", 0.3378, 0.1705, 0.01], ["Ga", 0.4989, 0.501, 0.9996], ["Ga", 0.6616, 0.8324, 0.9995], ["Ga", 0.5055, 0.0045, 0.0016], ["Ga", 0.6731, 0.3366, 0.9997], ["Ga", 0.8316, 0.6682, 0.9981], ["Ga", 0.8353, 0.1655, 0.9997], ["N", 0.1694, 0.6691, 0.0133], ["N", 0.3364, 0.0023, 0.0152], ["N", 0.17, 0.1717, 0.0147], ["N", 0.3354, 0.5016, 0.0144], ["N", 0.4981, 0.8342, 0.0147], ["N", 0.5058, 0.3378, 0.0145], ["N", 0.6659, 0.6672, 0.0132], ["N", 0.836, 0.9986, 0.0129], ["N", 0.6729, 0.1712, 0.0142], ["N", 0.8367, 0.5048, 0.0135], ["N", 0.0003, 0.832, 0.0133], ["N", 0.0027, 0.3341, 0.0132], ["Ga", 0.1673, 0.6667, 0.0562], ["Ga", 0.3334, 0.9976, 0.0581], ["Ga", 0.1645, 0.1673, 0.0579], ["Ga", 0.3337, 0.5005, 0.0567], ["Ga", 0.4997, 0.8326, 0.0568], ["Ga", 0.5036, 0.3368, 0.0578], ["Ga", 0.6673, 0.6673, 0.0561], ["Ga", 0.8332, 0.9995, 0.056], ["Ga", 0.6681, 0.1676, 0.0567], ["Ga", 0.8345, 0.5015, 0.0562], ["Ga", 0.9995, 0.8324, 0.0561], ["Ga", 0.0002, 0.3336, 0.0562], ["N", 0.0, 0.5, 0.0706], ["N", 0.1667, 0.8333, 0.0706], ["N", 0.0, 0.0, 0.0706], ["N", 0.1667, 0.3333, 0.0706], ["N", 0.3333, 0.6667, 0.0706], ["N", 0.3333, 0.1667, 0.0706], ["N", 0.5, 0.5, 0.0706], ["N", 0.6667, 0.8333, 0.0706], ["N", 0.5, 0.0, 0.0706], ["N", 0.6667, 0.3333, 0.0706], ["N", 0.8333, 0.6667, 0.0706], ["N", 0.8333, 0.1667, 0.0706], ["Ga", 0.0, 0.5, 0.1132], ["Ga", 0.1667, 0.8333, 0.1132], ["Ga", 0.0, 0.0, 0.1132], ["Ga", 0.1667, 0.3333, 0.1132], ["Ga", 0.3333, 0.6667, 0.1132], ["Ga", 0.3333, 0.1667, 0.1132], ["Ga", 0.5, 0.5, 0.1132], ["Ga", 0.6667, 0.8333, 0.1132], ["Ga", 0.5, 0.0, 0.1132], ["Ga", 0.6667, 0.3333, 0.1132], ["Ga", 0.8333, 0.6667, 0.1132], ["Ga", 0.8333, 0.1667, 0.1132], ["N", 0.1667, 0.6667, 0.1272], ["N", 0.3333, 1.0, 0.1272], ["N", 0.1667, 0.1667, 0.1272], ["N", 0.3333, 0.5, 0.1272], ["N", 0.5, 0.8333, 0.1272], ["N", 0.5, 0.3333, 0.1272], ["N", 0.6667, 0.6667, 0.1272], ["N", 0.8333, 1.0, 0.1272], ["N", 0.6667, 0.1667, 0.1272], ["N", 0.8333, 0.5, 0.1272], ["N", 0.0, 0.8333, 0.1272], ["N", 1.0, 0.3333, 0.1272], ["Ga", 0.1667, 0.6667, 0.1698], ["Ga", 0.3333, 1.0, 0.1698], ["Ga", 0.1667, 0.1667, 0.1698], ["Ga", 0.3333, 0.5, 0.1698], ["Ga", 0.5, 0.8333, 0.1698], ["Ga", 0.5, 0.3333, 0.1698], ["Ga", 0.6667, 0.6667, 0.1698], ["Ga", 0.8333, 1.0, 0.1698], ["Ga", 0.6667, 0.1667, 0.1698], ["Ga", 0.8333, 0.5, 0.1698], ["Ga", 0.0, 0.8333, 0.1698], ["Ga", 1.0, 0.3333, 0.1698], ["N", 0.0, 0.5, 0.1838], ["N", 0.1667, 0.8333, 0.1838], ["N", 0.0, 0.0, 0.1838], ["N", 0.1667, 0.3333, 0.1838], ["N", 0.3333, 0.6667, 0.1838], ["N", 0.3333, 0.1667, 0.1838], ["N", 0.5, 0.5, 0.1838], ["N", 0.6667, 0.8333, 0.1838], ["N", 0.5, 0.0, 0.1838], ["N", 0.6667, 0.3333, 0.1838], ["N", 0.8333, 0.6667, 0.1838], ["N", 0.8333, 0.1667, 0.1838], ["Ga", 0.0, 0.5, 0.2264], ["Ga", 0.1667, 0.8333, 0.2264], ["Ga", 0.0, 0.0, 0.2264], ["Ga", 0.1667, 0.3333, 0.2264], ["Ga", 0.3333, 0.6667, 0.2264], ["Ga", 0.3333, 0.1667, 0.2264], ["Ga", 0.5, 0.5, 0.2264], ["Ga", 0.6667, 0.8333, 0.2264], ["Ga", 0.5, 0.0, 0.2264], ["Ga", 0.6667, 0.3333, 0.2264], ["Ga", 0.8333, 0.6667, 0.2264], ["Ga", 0.8333, 0.1667, 0.2264], ["N", 0.1667, 0.6667, 0.2404], ["N", 0.3333, 1.0, 0.2404], ["N", 0.1667, 0.1667, 0.2404], ["N", 0.3333, 0.5, 0.2404], ["N", 0.5, 0.8333, 0.2404], ["N", 0.5, 0.3333, 0.2404], ["N", 0.6667, 0.6667, 0.2404], ["N", 0.8333, 1.0, 0.2404], ["N", 0.6667, 0.1667, 0.2404], ["N", 0.8333, 0.5, 0.2404], ["N", 0.0, 0.8333, 0.2404], ["N", 1.0, 0.3333, 0.2404], ["H", 0.3333, 1.0, 0.2626], ["H", 0.1667, 0.1667, 0.2626], ["H", 0.3333, 0.5, 0.2626], ["H", 0.5, 0.8333, 0.2626], ["H", 0.6667, 0.6667, 0.2626], ["H", 0.6667, 0.1667, 0.2626], ["H", 0.8333, 0.5, 0.2626], ["H", 0.0, 0.8333, 0.2626], ["H", 1.0, 0.3333, 0.2626], ["O", 0.08, 0.4216, 0.7886], ["O", 0.0669, 0.6593, 0.8814], ["Hf", 0.4418, 0.804, 0.8076], ["Hf", 0.1651, 0.6572, 0.6777], ["O", 0.5537, 0.5631, 0.9055], ["Hf", 0.9076, 0.4682, 0.8752], ["O", 0.1843, 0.3555, 0.9588], ["Pr", 0.3363, 0.984, 0.7363], ["O", 0.4198, 0.6425, 0.8378], ["O", 0.629, 0.9913, 0.7037], ["O", 0.4058, 0.136, 0.8505], ["Pr", 0.3317, 0.2871, 0.6756], ["O", 0.7476, 0.4539, 0.7585], ["O", 0.3166, 0.2244, 0.7235], ["O", 0.1124, 0.9377, 0.7169], ["O", 0.8488, 0.1667, 0.9585], ["O", 0.8409, 0.1714, 0.6553], ["O", 0.6776, 0.4977, 0.7008], ["O", 0.6429, 0.8425, 0.9599], ["Pr", 0.5673, 0.1588, 0.814], ["O", 0.1594, 0.4869, 0.6969], ["O", 0.485, 0.4808, 0.9594], ["O", 0.0056, 0.4981, 0.9591], ["O", 0.9951, 0.1675, 0.9059], ["O", 0.6719, 0.3475, 0.96], ["Hf", 0.0107, 0.2861, 0.6861], ["O", 0.2983, 0.3325, 0.9004], ["Hf", 0.9706, 0.2048, 0.782], ["Hf", 0.6497, 0.4883, 0.9339], ["Pr", 0.4921, 0.3725, 0.8678], ["O", 0.7953, 0.5265, 0.9025], ["O", 0.0319, 0.2637, 0.7314], ["O", 0.4813, 0.192, 0.7684], ["Hf", 0.5577, 0.3469, 0.7395], ["O", 0.6756, 0.3207, 0.651], ["O", 0.1509, 0.7486, 0.7539], ["O", 0.8162, 0.6516, 0.6516], ["Pr", 0.5879, 0.7791, 0.8713], ["Pr", 0.5686, 0.5811, 0.7969], ["O", 0.252, 0.355, 0.8419], ["O", 0.7954, 0.2125, 0.7899], ["O", 0.1197, 0.9274, 0.9037], ["Pr", 0.259, 0.1726, 0.8098], ["O", 0.5114, 0.0166, 0.9621], ["Hf", 0.6542, 0.6515, 0.6796], ["Hf", 0.4751, 0.8468, 0.936], ["O", 0.3322, 0.6874, 0.6502], ["O", 0.1861, 0.2593, 0.7712], ["Hf", 0.0095, 0.3399, 0.9389], ["Pr", 0.2617, 0.0765, 0.9339], ["Hf", 0.2174, 0.5079, 0.823], ["Pr", 0.0235, 0.7026, 0.9292], ["Pr", 0.8823, 0.4535, 0.7975], ["O", 0.4832, 0.4732, 0.7501], ["Pr", 0.2625, 0.4729, 0.7443], ["Pr", 0.0264, 0.9028, 0.6728], ["Hf", 0.1123, 0.1115, 0.7362], ["O", 0.6464, 0.8032, 0.6518], ["Pr", 0.2675, 0.891, 0.8675], ["O", 0.5046, 0.4974, 0.6521], ["Hf", 0.1285, 0.3135, 0.8795], ["O", 0.1618, 0.4596, 0.9088], ["O", 0.5286, 0.0022, 0.6513], ["O", 0.8128, 0.6602, 0.9569], ["O", 0.1505, 0.8026, 0.6508], ["O", 0.5216, 0.2888, 0.9127], ["O", 0.4101, 0.6913, 0.9056], ["O", 0.3848, 0.9327, 0.7883], ["O", 0.5253, 0.6944, 0.7033], ["O", 0.6145, 0.8562, 0.7871], ["O", 0.0648, 0.129, 0.6917], ["Hf", 0.4953, 0.8279, 0.677], ["O", 0.0523, 0.42, 0.8524], ["O", 0.3965, 0.9549, 0.9114], ["O", 0.3509, 0.6616, 0.9592], ["O", 0.536, 0.1981, 0.7065], ["O", 0.8404, 0.3279, 0.6969], ["O", 0.3289, 0.8061, 0.7005], ["O", 0.1646, 0.9961, 0.7715], ["O", 0.7668, 0.3861, 0.843], ["O", 0.0036, 0.1216, 0.8169], ["O", 0.0444, 0.022, 0.9606], ["O", 0.6508, 0.9541, 0.9094], ["O", 0.1386, 0.9305, 0.8283], ["Hf", 0.8281, 0.4855, 0.6758], ["Pr", 0.9166, 0.6973, 0.7415], ["O", 0.1544, 0.3239, 0.652], ["O", 0.9913, 0.6453, 0.6967], ["O", 0.5085, 0.3676, 0.8166], ["O", 0.7152, 0.7285, 0.8378], ["Pr", 0.6411, 0.1735, 0.9232], ["Hf", 0.1627, 0.8203, 0.7943], ["Hf", 0.6596, 0.1608, 0.6805], ["O", 0.9961, 0.5027, 0.6504], ["O", 0.9541, 0.6922, 0.7961], ["O", 0.355, 0.6005, 0.7857], ["O", 0.7628, 0.7373, 0.7685], ["Hf", 0.3601, 0.512, 0.9283], ["O", 0.8175, 0.7975, 0.7036], ["O", 0.2146, 0.6978, 0.8206], ["O", 0.2564, 0.1018, 0.6477], ["Pr", 0.6991, 0.8734, 0.7407], ["Pr", 0.8997, 0.8766, 0.8106], ["Pr", 0.8516, 0.9664, 0.9334], ["O", 0.1893, 0.8634, 0.9604], ["O", 0.9218, 0.0238, 0.7598], ["O", 0.8748, 0.328, 0.9057], ["O", 0.5105, 0.9291, 0.8422]]}, "structure_after_r2scan": {"lattice_angstrom": [[9.567, 5.524, 0.0], [-9.567, 5.524, 0.0], [0.0, 0.0, 45.882]], "sites_fractional": [["Ga", 0.9975, 0.4978, 0.6111], ["Ga", 0.1689, 0.8285, 0.6123], ["Ga", 0.0016, 0.0035, 0.6033], ["Ga", 0.161, 0.3342, 0.6125], ["Ga", 0.3313, 0.6652, 0.6112], ["Ga", 0.32, 0.151, 0.6105], ["Ga", 0.4968, 0.4965, 0.6129], ["Ga", 0.6619, 0.8269, 0.6123], ["Ga", 0.5016, 0.9983, 0.6116], ["Ga", 0.6623, 0.3279, 0.6113], ["Ga", 0.8276, 0.6618, 0.6114], ["Ga", 0.8325, 0.168, 0.6156], ["N", 0.1642, 0.6623, 0.5967], ["N", 0.3332, 0.993, 0.5971], ["N", 0.1651, 0.1712, 0.5954], ["N", 0.3315, 0.498, 0.5982], ["N", 0.4998, 0.8313, 0.5973], ["N", 0.4917, 0.325, 0.5988], ["N", 0.663, 0.6624, 0.5974], ["N", 0.8296, 0.9984, 0.5991], ["N", 0.6678, 0.1644, 0.5977], ["N", 0.8294, 0.4976, 0.5974], ["N", 0.9988, 0.832, 0.5984], ["N", 0.9946, 0.3298, 0.5978], ["Ga", 0.1666, 0.6658, 0.5549], ["Ga", 0.3339, 0.9988, 0.5549], ["Ga", 0.1686, 0.1699, 0.5535], ["Ga", 0.3333, 0.4999, 0.5556], ["Ga", 0.4995, 0.8331, 0.5552], ["Ga", 0.4992, 0.3328, 0.5557], ["Ga", 0.6657, 0.6658, 0.5552], ["Ga", 0.8302, 0.0004, 0.555], ["Ga", 0.6672, 0.1664, 0.5555], ["Ga", 0.833, 0.4993, 0.5551], ["Ga", 0.0, 0.8311, 0.5546], ["Ga", 0.9991, 0.3326, 0.5556], ["N", 0.0, 0.5, 0.541], ["N", 0.1667, 0.8333, 0.541], ["N", 0.0, 0.0, 0.541], ["N", 0.1667, 0.3333, 0.541], ["N", 0.3333, 0.6667, 0.541], ["N", 0.3333, 0.1667, 0.541], ["N", 0.5, 0.5, 0.541], ["N", 0.6667, 0.8333, 0.541], ["N", 0.5, 0.0, 0.541], ["N", 0.6667, 0.3333, 0.541], ["N", 0.8333, 0.6667, 0.541], ["N", 0.8333, 0.1667, 0.541], ["Ga", 0.0, 0.5, 0.4983], ["Ga", 0.1667, 0.8333, 0.4983], ["Ga", 0.0, 0.0, 0.4983], ["Ga", 0.1667, 0.3333, 0.4983], ["Ga", 0.3333, 0.6667, 0.4983], ["Ga", 0.3333, 0.1667, 0.4983], ["Ga", 0.5, 0.5, 0.4983], ["Ga", 0.6667, 0.8333, 0.4983], ["Ga", 0.5, 0.0, 0.4983], ["Ga", 0.6667, 0.3333, 0.4983], ["Ga", 0.8333, 0.6667, 0.4983], ["Ga", 0.8333, 0.1667, 0.4983], ["N", 0.1667, 0.6667, 0.4843], ["N", 0.3333, 1.0, 0.4843], ["N", 0.1667, 0.1667, 0.4843], ["N", 0.3333, 0.5, 0.4843], ["N", 0.5, 0.8333, 0.4843], ["N", 0.5, 0.3333, 0.4843], ["N", 0.6667, 0.6667, 0.4843], ["N", 0.8333, 1.0, 0.4843], ["N", 0.6667, 0.1667, 0.4843], ["N", 0.8333, 0.5, 0.4843], ["N", 0.0, 0.8333, 0.4843], ["N", 1.0, 0.3333, 0.4843], ["Ga", 0.1667, 0.6667, 0.4417], ["Ga", 0.3333, 1.0, 0.4417], ["Ga", 0.1667, 0.1667, 0.4417], ["Ga", 0.3333, 0.5, 0.4417], ["Ga", 0.5, 0.8333, 0.4417], ["Ga", 0.5, 0.3333, 0.4417], ["Ga", 0.6667, 0.6667, 0.4417], ["Ga", 0.8333, 1.0, 0.4417], ["Ga", 0.6667, 0.1667, 0.4417], ["Ga", 0.8333, 0.5, 0.4417], ["Ga", 0.0, 0.8333, 0.4417], ["Ga", 1.0, 0.3333, 0.4417], ["N", 0.0, 0.5, 0.4277], ["N", 0.1667, 0.8333, 0.4277], ["N", 0.0, 0.0, 0.4277], ["N", 0.1667, 0.3333, 0.4277], ["N", 0.3333, 0.6667, 0.4277], ["N", 0.3333, 0.1667, 0.4277], ["N", 0.5, 0.5, 0.4277], ["N", 0.6667, 0.8333, 0.4277], ["N", 0.5, 0.0, 0.4277], ["N", 0.6667, 0.3333, 0.4277], ["N", 0.8333, 0.6667, 0.4277], ["N", 0.8333, 0.1667, 0.4277], ["Ga", 0.0, 0.5, 0.3851], ["Ga", 0.1667, 0.8333, 0.3851], ["Ga", 0.0, 0.0, 0.3851], ["Ga", 0.1667, 0.3333, 0.3851], ["Ga", 0.3333, 0.6667, 0.3851], ["Ga", 0.3333, 0.1667, 0.3851], ["Ga", 0.5, 0.5, 0.3851], ["Ga", 0.6667, 0.8333, 0.3851], ["Ga", 0.5, 0.0, 0.3851], ["Ga", 0.6667, 0.3333, 0.3851], ["Ga", 0.8333, 0.6667, 0.3851], ["Ga", 0.8333, 0.1667, 0.3851], ["N", 0.1667, 0.6667, 0.3711], ["N", 0.3333, 1.0, 0.3711], ["N", 0.1667, 0.1667, 0.3711], ["N", 0.3333, 0.5, 0.3711], ["N", 0.5, 0.8333, 0.3711], ["N", 0.5, 0.3333, 0.3711], ["N", 0.6667, 0.6667, 0.3711], ["N", 0.8333, 1.0, 0.3711], ["N", 0.6667, 0.1667, 0.3711], ["N", 0.8333, 0.5, 0.3711], ["N", 0.0, 0.8333, 0.3711], ["N", 1.0, 0.3333, 0.3711], ["H", 0.3333, 1.0, 0.3489], ["H", 0.1667, 0.1667, 0.3489], ["H", 0.3333, 0.5, 0.3489], ["H", 0.5, 0.8333, 0.3489], ["H", 0.6667, 0.6667, 0.3489], ["H", 0.6667, 0.1667, 0.3489], ["H", 0.8333, 0.5, 0.3489], ["H", 0.0, 0.8333, 0.3489], ["H", 1.0, 0.3333, 0.3489], ["Ga", 0.0024, 0.5045, 0.9994], ["Ga", 0.1702, 0.8363, 0.9993], ["Ga", 0.0083, 0.0021, 0.9993], ["Ga", 0.1722, 0.3399, 0.9991], ["Ga", 0.3355, 0.6675, 0.9992], ["Ga", 0.3375, 0.1713, 0.0096], ["Ga", 0.4982, 0.5016, 0.9995], ["Ga", 0.6624, 0.8339, 0.9989], ["Ga", 0.5054, 0.005, 0.0012], ["Ga", 0.6731, 0.3369, 0.9996], ["Ga", 0.8307, 0.6681, 0.9979], ["Ga", 0.836, 0.1665, 0.9994], ["N", 0.17, 0.6694, 0.0135], ["N", 0.3363, 0.003, 0.0151], ["N", 0.17, 0.1728, 0.0146], ["N", 0.3354, 0.5024, 0.0145], ["N", 0.499, 0.8354, 0.0146], ["N", 0.506, 0.3384, 0.0145], ["N", 0.6654, 0.668, 0.0131], ["N", 0.837, 0.9998, 0.0128], ["N", 0.6731, 0.1714, 0.0142], ["N", 0.8365, 0.5053, 0.0136], ["N", 0.0003, 0.8321, 0.0134], ["N", 0.0025, 0.3356, 0.0132], ["Ga", 0.1673, 0.6666, 0.0559], ["Ga", 0.3334, 0.9977, 0.0577], ["Ga", 0.1643, 0.1676, 0.0575], ["Ga", 0.3336, 0.5006, 0.0564], ["Ga", 0.4998, 0.8327, 0.0565], ["Ga", 0.5036, 0.3369, 0.0575], ["Ga", 0.6672, 0.6675, 0.0558], ["Ga", 0.8332, 0.9997, 0.0557], ["Ga", 0.6682, 0.1676, 0.0565], ["Ga", 0.8346, 0.5017, 0.056], ["Ga", 0.9993, 0.8322, 0.0558], ["Ga", 0.0, 0.3338, 0.0559], ["N", 0.0, 0.5, 0.0706], ["N", 0.1667, 0.8333, 0.0706], ["N", 0.0, 0.0, 0.0706], ["N", 0.1667, 0.3333, 0.0706], ["N", 0.3333, 0.6667, 0.0706], ["N", 0.3333, 0.1667, 0.0706], ["N", 0.5, 0.5, 0.0706], ["N", 0.6667, 0.8333, 0.0706], ["N", 0.5, 0.0, 0.0706], ["N", 0.6667, 0.3333, 0.0706], ["N", 0.8333, 0.6667, 0.0706], ["N", 0.8333, 0.1667, 0.0706], ["Ga", 0.0, 0.5, 0.1132], ["Ga", 0.1667, 0.8333, 0.1132], ["Ga", 0.0, 0.0, 0.1132], ["Ga", 0.1667, 0.3333, 0.1132], ["Ga", 0.3333, 0.6667, 0.1132], ["Ga", 0.3333, 0.1667, 0.1132], ["Ga", 0.5, 0.5, 0.1132], ["Ga", 0.6667, 0.8333, 0.1132], ["Ga", 0.5, 0.0, 0.1132], ["Ga", 0.6667, 0.3333, 0.1132], ["Ga", 0.8333, 0.6667, 0.1132], ["Ga", 0.8333, 0.1667, 0.1132], ["N", 0.1667, 0.6667, 0.1272], ["N", 0.3333, 1.0, 0.1272], ["N", 0.1667, 0.1667, 0.1272], ["N", 0.3333, 0.5, 0.1272], ["N", 0.5, 0.8333, 0.1272], ["N", 0.5, 0.3333, 0.1272], ["N", 0.6667, 0.6667, 0.1272], ["N", 0.8333, 1.0, 0.1272], ["N", 0.6667, 0.1667, 0.1272], ["N", 0.8333, 0.5, 0.1272], ["N", 0.0, 0.8333, 0.1272], ["N", 1.0, 0.3333, 0.1272], ["Ga", 0.1667, 0.6667, 0.1698], ["Ga", 0.3333, 1.0, 0.1698], ["Ga", 0.1667, 0.1667, 0.1698], ["Ga", 0.3333, 0.5, 0.1698], ["Ga", 0.5, 0.8333, 0.1698], ["Ga", 0.5, 0.3333, 0.1698], ["Ga", 0.6667, 0.6667, 0.1698], ["Ga", 0.8333, 1.0, 0.1698], ["Ga", 0.6667, 0.1667, 0.1698], ["Ga", 0.8333, 0.5, 0.1698], ["Ga", 0.0, 0.8333, 0.1698], ["Ga", 1.0, 0.3333, 0.1698], ["N", 0.0, 0.5, 0.1838], ["N", 0.1667, 0.8333, 0.1838], ["N", 0.0, 0.0, 0.1838], ["N", 0.1667, 0.3333, 0.1838], ["N", 0.3333, 0.6667, 0.1838], ["N", 0.3333, 0.1667, 0.1838], ["N", 0.5, 0.5, 0.1838], ["N", 0.6667, 0.8333, 0.1838], ["N", 0.5, 0.0, 0.1838], ["N", 0.6667, 0.3333, 0.1838], ["N", 0.8333, 0.6667, 0.1838], ["N", 0.8333, 0.1667, 0.1838], ["Ga", 0.0, 0.5, 0.2264], ["Ga", 0.1667, 0.8333, 0.2264], ["Ga", 0.0, 0.0, 0.2264], ["Ga", 0.1667, 0.3333, 0.2264], ["Ga", 0.3333, 0.6667, 0.2264], ["Ga", 0.3333, 0.1667, 0.2264], ["Ga", 0.5, 0.5, 0.2264], ["Ga", 0.6667, 0.8333, 0.2264], ["Ga", 0.5, 0.0, 0.2264], ["Ga", 0.6667, 0.3333, 0.2264], ["Ga", 0.8333, 0.6667, 0.2264], ["Ga", 0.8333, 0.1667, 0.2264], ["N", 0.1667, 0.6667, 0.2404], ["N", 0.3333, 1.0, 0.2404], ["N", 0.1667, 0.1667, 0.2404], ["N", 0.3333, 0.5, 0.2404], ["N", 0.5, 0.8333, 0.2404], ["N", 0.5, 0.3333, 0.2404], ["N", 0.6667, 0.6667, 0.2404], ["N", 0.8333, 1.0, 0.2404], ["N", 0.6667, 0.1667, 0.2404], ["N", 0.8333, 0.5, 0.2404], ["N", 0.0, 0.8333, 0.2404], ["N", 1.0, 0.3333, 0.2404], ["H", 0.3333, 1.0, 0.2626], ["H", 0.1667, 0.1667, 0.2626], ["H", 0.3333, 0.5, 0.2626], ["H", 0.5, 0.8333, 0.2626], ["H", 0.6667, 0.6667, 0.2626], ["H", 0.6667, 0.1667, 0.2626], ["H", 0.8333, 0.5, 0.2626], ["H", 0.0, 0.8333, 0.2626], ["H", 1.0, 0.3333, 0.2626], ["O", 0.0668, 0.4215, 0.7896], ["O", 0.0621, 0.6596, 0.8817], ["Hf", 0.4308, 0.8053, 0.8062], ["Hf", 0.1641, 0.6566, 0.6787], ["O", 0.5475, 0.5568, 0.9057], ["Hf", 0.902, 0.4701, 0.8751], ["O", 0.1807, 0.3593, 0.9591], ["Pr", 0.3358, 0.9805, 0.7367], ["O", 0.4118, 0.6476, 0.8371], ["O", 0.6212, 0.9946, 0.7047], ["O", 0.3909, 0.1353, 0.8511], ["Pr", 0.3186, 0.2811, 0.6747], ["O", 0.7421, 0.4509, 0.7584], ["O", 0.306, 0.2654, 0.7233], ["O", 0.1368, 0.9614, 0.7156], ["O", 0.85, 0.1702, 0.9585], ["O", 0.8344, 0.1713, 0.6557], ["O", 0.6793, 0.5013, 0.7016], ["O", 0.6468, 0.8485, 0.9597], ["Pr", 0.5568, 0.1641, 0.813], ["O", 0.156, 0.4853, 0.6975], ["O", 0.4813, 0.4778, 0.9597], ["O", 0.0053, 0.504, 0.959], ["O", 0.9908, 0.1748, 0.9059], ["O", 0.6706, 0.3455, 0.9602], ["Hf", 0.0039, 0.2844, 0.6868], ["O", 0.2917, 0.3304, 0.9003], ["Hf", 0.9596, 0.2062, 0.7824], ["Hf", 0.6444, 0.4845, 0.9334], ["Pr", 0.4808, 0.3689, 0.8676], ["O", 0.7937, 0.5305, 0.903], ["O", 0.0223, 0.2624, 0.7318], ["O", 0.4701, 0.1947, 0.7672], ["Hf", 0.5515, 0.353, 0.7394], ["O", 0.6728, 0.3231, 0.6512], ["O", 0.1409, 0.7512, 0.7535], ["O", 0.8154, 0.6544, 0.6519], ["Pr", 0.5812, 0.7964, 0.8688], ["Pr", 0.5585, 0.5873, 0.798], ["O", 0.2492, 0.3596, 0.8416], ["O", 0.7828, 0.211, 0.7912], ["O", 0.1139, 0.9248, 0.903], ["Pr", 0.2469, 0.1725, 0.8106], ["O", 0.5094, 0.0176, 0.9619], ["Hf", 0.6531, 0.6521, 0.68], ["Hf", 0.4746, 0.8482, 0.9352], ["O", 0.3315, 0.6874, 0.6509], ["O", 0.1752, 0.2605, 0.7724], ["Hf", 0.0085, 0.3455, 0.9382], ["Pr", 0.269, 0.0698, 0.9329], ["Hf", 0.2099, 0.5109, 0.8226], ["Pr", 0.0152, 0.7042, 0.9286], ["Pr", 0.8746, 0.4545, 0.7982], ["O", 0.4899, 0.4852, 0.7516], ["Pr", 0.2631, 0.4639, 0.7436], ["Pr", 0.0262, 0.9008, 0.6739], ["Hf", 0.1081, 0.115, 0.7368], ["O", 0.645, 0.8038, 0.6522], ["Pr", 0.2554, 0.8901, 0.8662], ["O", 0.5004, 0.4934, 0.653], ["Hf", 0.1249, 0.3161, 0.8788], ["O", 0.1611, 0.4627, 0.9085], ["O", 0.5244, 0.0028, 0.6516], ["O", 0.8096, 0.658, 0.9573], ["O", 0.1478, 0.7991, 0.6511], ["O", 0.5172, 0.2855, 0.9132], ["O", 0.4123, 0.6935, 0.9054], ["O", 0.3751, 0.9373, 0.7881], ["O", 0.5266, 0.6975, 0.7037], ["O", 0.5987, 0.8526, 0.7847], ["O", 0.0523, 0.1245, 0.6915], ["Hf", 0.4939, 0.8298, 0.6777], ["O", 0.0472, 0.4236, 0.853], ["O", 0.395, 0.9573, 0.911], ["O", 0.355, 0.6647, 0.9594], ["O", 0.5162, 0.1973, 0.7054], ["O", 0.831, 0.3262, 0.6974], ["O", 0.3277, 0.8049, 0.7014], ["O", 0.1563, 0.9995, 0.7711], ["O", 0.7593, 0.3876, 0.8431], ["O", 0.9939, 0.1244, 0.8175], ["O", 0.0466, 0.0207, 0.9605], ["O", 0.651, 0.9607, 0.9092], ["O", 0.1268, 0.931, 0.8281], ["Hf", 0.8277, 0.4875, 0.6761], ["Pr", 0.9015, 0.6855, 0.7419], ["O", 0.1499, 0.3241, 0.652], ["O", 0.99, 0.6478, 0.6969], ["O", 0.5013, 0.3672, 0.8163], ["O", 0.7108, 0.7415, 0.8379], ["Pr", 0.6408, 0.1738, 0.9236], ["Hf", 0.1524, 0.8229, 0.7936], ["Hf", 0.6488, 0.1624, 0.6813], ["O", 0.994, 0.5001, 0.6511], ["O", 0.9454, 0.6928, 0.7955], ["O", 0.3436, 0.599, 0.7856], ["O", 0.7545, 0.7364, 0.7692], ["Hf", 0.3592, 0.5117, 0.9276], ["O", 0.8175, 0.7963, 0.7044], ["O", 0.2065, 0.7028, 0.8206], ["O", 0.2395, 0.0906, 0.6466], ["Pr", 0.6986, 0.8732, 0.74], ["Pr", 0.8935, 0.8794, 0.8087], ["Pr", 0.8555, 0.975, 0.9328], ["O", 0.1909, 0.8581, 0.9603], ["O", 0.9158, 0.0249, 0.7602], ["O", 0.8697, 0.3326, 0.9061], ["O", 0.504, 0.9328, 0.8409]]}, "definitions": "The barrier for holes is the channel's valence edge less the insulator's, and that for electrons is the insulator's conduction edge less the channel's. By our own rule, the glass's valence edge passes over one filled level for every 20 anions, which in oxides usually puts it 0.2 to 0.7 eV under the highest, and with nitrogen can put it further. Its conduction edge passes over up to as many empty levels that are spread over fewer than ten atoms.", "run_times": ["r²SCAN and HSE06 on the channel's crystal in our DFT code (4 atoms): 11 s on 16 vCPUs (Intel Xeon).", "melt, quench and vibrations of the glass with PET-MAD, 6 runs (99 atoms): 1,685 to 2,152 s each on 4 vCPUs (AMD EPYC).", "r²SCAN relaxation of the glass in our DFT code, 6 runs (99 atoms): 180 to 931 s each on 16 vCPUs (AMD EPYC, Intel Xeon).", "levels of the glass in our DFT code, once with HSE06 and twice with dielectric-dependent PBE0, 6 runs (99 atoms): 366 to 1,686 s each on 16 vCPUs (AMD EPYC, Intel Xeon).", "melt and quench of the insulator on the channel with PET-MAD, 10 runs (276 atoms): 1,252 to 3,711 s each on 16 vCPUs (AMD EPYC).", "r²SCAN relaxation of the stack in our DFT code, 10 runs (366 atoms): 561 to 1,647 s each on 16 vCPUs (AMD EPYC, Intel Xeon)."]}